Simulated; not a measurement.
{"formula": "Ba2BiS3", "space_group": "Immm", "property": "optical response and colour of a metal", "method": {"name": "r²SCAN+rVV10", "program": "dft", "known_error": "In our tests on 21 metals, its reflectance near 633 nm missed the measured one by 4 percentage points in the median, but by 19 to 28 in copper, TiN and AuAl₂, and in an earlier test by 38 in VN."}, "notes": ["The spectrum is that of independent particles, without local fields or spin–orbit coupling. The free electrons' damping isn't calculated, but taken as 0.1 eV. The transitions between bands are smeared by 0.1 eV, and their lifetimes, which would smooth peaks and dips, are left out.", "A reflectance is a flat surface's at normal incidence, and the colour is that of its mirror reflection in daylight. They and ε are means over polarisations. The film is free-standing and has that mean ε, and the sunlight is AM1.5G. The sphere is far smaller than the wavelength, and a value for a range is a mean over photon energy. The dip is the lowest clear local minimum from 390 to 750 nm, and its place is only rough.", "The lowest plasmon is taken as the first energy at which ε₁ rises through zero with an ε₂ under 2, or under 5 if that zero is sharp. The strongest peak of energy loss can lie far higher."], "structure": {"cell": {"a": 4.042, "b": 5.3, "c": 16.774}, "sites": [["Ba", "4i", 0, 0, 0.3504], ["Bi", "2a", 0, 0, 0], ["S", "2d", 0.5, 0, 0.5], ["S", "4i", 0, 0, 0.1664]], "relaxed_in": "r²SCAN+rVV10", "starting_structure": "a calculated one from the Alexandria database"}, "values": {"unscreened_plasma_energy_of_free_electrons_eV": 2.3, "least_unscreened_plasma_energy_over_polarisations_eV": 0.12, "polarisation_of_plasmon_and_onset": "along a", "lowest_plasmon_eV": 1.6, "interband_onset_eV": 3.07, "width_of_clear_window_above_plasmon_eV": 1.47, "reflectance_percent": {"450 nm": 22, "550 nm": 29, "633 nm": 27, "650 nm": 27}, "permittivity_at_633_nm": {"ε1": 8.8, "ε2": 7.7}, "dip_in_reflectance": {"wavelength_nm": 430, "reflectance_percent": 21}, "interband_ε2": {"0.5 eV": 0.0, "0.75 eV": 0.03, "1 eV": 0.04, "1.25 eV": 0.07, "1.5 eV": 0.47, "2 eV": 7.6, "3 eV": 2.7, "5 eV": 6.5}, "colour_CIELAB": {"L*": 60, "a*": -6, "b*": 9, "C*": 11}, "sunlight_absorbed_by_an_opaque_piece_percent": 66, "daylight_through_a_10_nm_film_percent": 50, "width_of_hyperbolic_range_eV": 1.22, "absorption_of_a_small_sphere_in_water_um2_per_um3": {"400 to 700 nm": 8.2, "700 to 1350 nm": 11}, "mean_interband_ε2_from_800_to_2500_nm": 0.11}, "ground_state": {"method": "r²SCAN+rVV10", "program": "dft", "energy_above_hull_meV_per_atom": 73, "magnetic_order": "none"}, "notes_on_the_results": {"notes": ["The free electrons' plasma energy is 2.30 eV (3.6 along a, 1.6 along b and 0.1 along c). The plasmon is given for light polarised along a, where the crystal conducts best. With the transitions between bands, the lowest plasmon lies at 1.60 eV, where that polarisation's ε₁ rises through zero and ε₂, with the free electrons' part, is 0.58. By axis, the lowest plasmons are: 1.60 eV along a, none under 8 eV (a zero at 0.47 eV is too damped) along b and none under 8 eV along c.", "Up to 8 eV, the mean ε₂ of the transitions between bands has local peaks of 8.3 at 2.2 eV and 8.7 at 3.8 eV. For light polarised along a, the ε₂ of the transitions between bands first reaches 1 at 3.07 eV. It stays under 1 from the plasmon up to 3.07 eV, which is a clear window of 1.47 eV.", "At 633 nm, by axis, ε is 1.8 + 0.77i along a, 15 + 21i along b and 9.8 + 1.6i along c. Depending on the polarisation, it reflects 4% along a, 49% along b and 27% along c, a contrast of 45 points.", "Between 0.5 and 5 eV, a small sphere of it in water absorbs with its most prominent peak at 1.25 eV, where its cross-section for each volume is 64 μm² per μm³ and ε is −3.5 + 0.69i for the polarisation that absorbs most. The sphere's plasmon needs ε₁ near −3.5 and a small ε₂.", "From 0.3 eV, the lowest energy that is looked at, to 1.52 eV the crystal is hyperbolic: ε₁ is negative for one polarisation and positive for another, and in both larger in size than ε₂. The loss matters least at 0.95 eV, where ε is −9.7 + 1.5i along a, 9.8 + 0.41i along b and 8.7 + 0.00i along c. Its upper end is set by the negative ε₁, and just beyond it ε is −0.51 + 0.58i along a."]}, "run_times": {"this_property": ["r²SCAN+rVV10 single point with independent-particle optics (6 atoms, 384 k-points, 86 bands, k·p interpolation between the k-points): 60 s on 4 vCPUs (AMD EPYC)."]}}